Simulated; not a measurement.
{"formula": "Al2SiO", "space_group": "I-42d", "property": "Seebeck coefficient against doping and temperature", "of": {"carriers": "holes"}, "method": {"name": "Boltzmann equation at a constant relaxation time, on HSE06's bands with spin–orbit coupling, as our own script fitted them to its levels and r²SCAN's", "program": "The DFT code and BoltzTraP2 26.3.1", "known_error": "In our tests on five undoped semimetals at 300 K, it had the wrong sign in two, and missed the measured coefficients by 8 to 79 μV/K, while it gave another, Fe₂VAl, a false gap of about 1 eV. In later tests with the DFT code on ScAs and WSi₂, whose bands overlap by over 1 eV, it had the right signs, and missed their small coefficients by up to 7 μV/K. Our only test on a doped crystal whose bands overlap by over 0.1 eV in r²SCAN was Cu₃SbSe₄, which is really a semiconductor, and there it missed measured coefficients by up to 370 μV/K."}, "notes": ["BoltzTraP2 interpolated the bands from 302 k-points that symmetry leaves distinct, and misses further points near the edges by about 1 meV.", "Each mass is that of one parabolic band with as many holes and the same conductivity or Seebeck coefficient. Those are of the holes alone, and count the undoped crystal's own among them.", "The values without an axis are for grains of all orientations side by side.", "While one sign of carrier conducts, the coefficient depends on how the relaxation time changes with energy, and not on its length. The second set of values has scattering in proportion to the density of states, which in doped crystals missed measurements by more, nearly always falling short, and sometimes had the wrong sign. Among undoped semimetals it had the measured sign in CoSi, NbP, NbAs, TaAs and ScAs, but on r²SCAN's bands not in Fe₂VAl.", "Doping only moves the Fermi level in the static crystal's bands, which is crude at 10²¹ per cm³. Phonon drag and polarons are left out, and whether the crystal can be so doped or so heated isn't calculated."], "caution": "Some of these results are doubtful; see the notes after them.", "structure": {"cell": {"a": 4.881, "c": 10.397}, "sites": [["Al", "8d", 0.3343, 0.25, 0.125], ["Si", "4a", 0, 0, 0], ["O", "4b", 0, 0, 0.5]], "relaxed_in": "r²SCAN", "starting_structure": "a guess, made by putting other elements into a known structure and scaling its cell"}, "values": {"net_doping_per_cm3": [1e+18, 1e+19, 1e+20, 1e+21], "seebeck_coefficient_microvolt_per_K": {"300 K": [22, 27, 52, 31], "600 K": [22, 27, 68, 61], "900 K": [20, 24, 64, 85]}, "seebeck_coefficient_with_scattering_by_density_of_states_microvolt_per_K": {"300 K": [-55, -51, -2, 12], "600 K": [-61, -59, -36, 23], "900 K": [-57, -57, -47, 25]}, "seebeck_coefficient_by_axis_microvolt_per_K": {"a": {"300 K": [31, 35, 57, 30], "600 K": [33, 38, 76, 59], "900 K": [32, 36, 74, 83]}, "c": {"300 K": [0, 4, 36, 35], "600 K": [-9, -4, 43, 67], "900 K": [-12, -8, 35, 94]}}, "conductivity_over_relaxation_time_1e18_per_ohm_m_s": {"300 K": [9.9, 10, 13, 63], "600 K": [13, 13, 15, 61], "900 K": [17, 17, 19, 59]}, "conductivity_over_relaxation_time_by_axis_1e18_per_ohm_m_s": {"a": {"300 K": [11, 11, 15, 72], "600 K": [14, 14, 17, 70], "900 K": [19, 19, 21, 68]}, "c": {"300 K": [7.9, 7.9, 9.0, 44], "600 K": [11, 11, 11, 43], "900 K": [14, 14, 14, 42]}}, "undoped_seebeck_coefficient_microvolt_per_K": {"300 K": 22, "600 K": 21, "900 K": 19}, "undoped_seebeck_coefficient_with_scattering_by_density_of_states_microvolt_per_K": {"300 K": -56, "600 K": -61, "900 K": -58}, "undoped_seebeck_coefficient_by_axis_microvolt_per_K": {"a": {"300 K": 30, "600 K": 32, "900 K": 31}, "c": {"300 K": -1, "600 K": -10, "900 K": -13}}, "undoped_conductivity_over_relaxation_time_1e18_per_ohm_m_s": {"300 K": 9.8, "600 K": 13, "900 K": 17}, "undoped_conductivity_over_relaxation_time_by_axis_1e18_per_ohm_m_s": {"a": {"300 K": 11, "600 K": 14, "900 K": 19}, "c": {"300 K": 7.9, "600 K": 11, "900 K": 14}}, "undoped_carriers_of_each_sign_per_cm3": {"300 K": 5e+19, "600 K": 7.1e+19, "900 K": 1e+20}, "fermi_level_below_the_valence_band_top_eV": {"300 K": [0.04, 0.04, 0.09, 0.33], "600 K": [0.02, 0.02, 0.07, 0.32], "900 K": [0.0, 0.0, 0.05, 0.31]}, "conductivity_mass_in_electron_masses": {"300 K": [0.37, 0.37, 0.38, 0.45], "600 K": [0.39, 0.39, 0.4, 0.46], "900 K": [0.41, 0.41, 0.42, 0.48]}, "seebeck_mass_in_electron_masses": {"300 K": [0.97, 0.98, 0.98, 1.0], "600 K": [0.99, 0.99, 1.0, 1.1], "900 K": [1.0, 1.0, 1.0, 1.1]}, "highest_power_factor_over_relaxation_time_1e10_W_per_m_K2_s": {"300 K": 7.5, "600 K": 24, "900 K": 43}, "doping_at_that_power_factor_per_cm3": {"300 K": 5e+20, "600 K": 7e+20, "900 K": 9e+20}, "seebeck_coefficient_at_that_power_factor_microvolt_per_K": {"300 K": 48, "600 K": 75, "900 K": 89}, "with_a_coefficient_of_at_least_100_microvolt_per_K": {"highest_power_factor_over_relaxation_time_1e10_W_per_m_K2_s": {"900 K": 41}, "doping_at_that_power_factor_per_cm3": {"900 K": 6e+20}, "seebeck_coefficient_at_that_power_factor_microvolt_per_K": {"900 K": 101}}, "overlap_of_these_bands_eV": 0.18}, "ground_state": {"method": "r²SCAN", "program": "dft", "energy_above_hull_meV_per_atom": 430, "magnetic_order": "none"}, "notes_on_the_results": {"notes": ["The bands are r²SCAN's, corrected by a fit to HSE06's own levels at 60 k-points. Near the edges the fit misses a point that is left out of it by about 1 meV, on average.", "The bands have an overlap of 0.18 eV, against an overlap of 0.42 eV in r²SCAN with spin–orbit coupling. A narrow gap or an overlap can change much with the method, and these results with it.", "Within 0.3 eV of their top, the valence bands have maxima at a point near k = (0.27, 0.27, 0) (4 valleys). Here k is in the reciprocal axes of the conventional cell. Valleys with a barrier of under 15 meV between them count as one.", "If the real crystal has a gap, even HSE06 may leave it too narrow or closed, since the structure was relaxed without one, which can move the bonds that set it.", "The undoped crystal's own electrons and holes change the coefficient by 10 μV/K or more up to 10²⁰ per cm³ at 300 K, up to 10²⁰ at 600 K and up to 10²⁰ at 900 K, and the second set's often at heavier doping and lower temperature too. Those values hang on the overlap, and on giving electrons and holes the same relaxation time.", "The undoped values hang on the overlap, and the coefficient above all on the assumption that electrons and holes have the same relaxation time. At 300, 600 and 900 K the two sets disagree even in its sign, so the bands alone don't settle it.", "The highest power factor is sought among the dopings of 10¹⁷ to 10²¹ per cm³ that give the coefficient the carriers' own sign, and leave the Fermi level within 0.5 eV of the overlap. At 300, 600 and 900 K its coefficient is under 100 μV/K in size, so the carriers' own conduction of heat would leave a poor thermoelectric.", "The remaining notes are on the crystal's structure and ground state.", "The crystal's relaxation moved far from the starting structure.", "The ground state's bands, in r²SCAN, touch or overlap only slightly, and that functional can close a real gap."]}, "run_times": {"this_property": ["r²SCAN+SOC single point with band energies, 6 runs (8 atoms, 400 k-points): from 8 s (bands at 12 k-points) to 22 s (bands at 200 k-points) on 16 vCPUs (AMD EPYC), summing to 73 s.", "Gaussian-process model of a hybrid's correction to the bands, 3 runs: 2 s each on 4 vCPUs (AMD EPYC), summing to 6 s.", "HSE06+SOC single point with band energies, 2 runs (8 atoms, 75 k-points, light settings): 58 s (bands at 28 k-points) and 59 s (bands at 20 k-points) on 16 vCPUs (AMD EPYC).", "BoltzTraP2, band interpolation and Boltzmann transport (8 atoms, 10 bands, 302 irreducible k-points): 9 s on 4 vCPUs (AMD EPYC).", "BoltzTraP2, band interpolation and search for valleys (8 atoms, 10 bands, 302 irreducible k-points): 4 s on 4 vCPUs (AMD EPYC).", "Together these used 52 vCPU-minutes."]}}